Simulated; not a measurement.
{"formula": "C7H5Cl2NO", "space_group": "P-1", "property": "Bader charges", "method": {"name": "r²SCAN+rVV10, with Bader's analysis of the density", "program": "our DFT code", "known_error": "In our tests on over 100 crystals, our DFT code's and VASP's mean charges of an element differed by 0.01 e in the median, and by about 0.3 e at most, in perchlorates, where our DFT code's match a calculation with all the electrons."}, "notes": ["Sites are numbered by element in the order of the structure's list, and are given only where an element's atoms differ by 0.05 e or more.", "A Bader charge is not an oxidation state: in a salt it's usually smaller, and in an alloy it also counts how the atoms share the space.", "Our own script averages the atoms' charges, and gives any maximum of the density on a bond between two like atoms of a non-metal or metalloid to those atoms.", "The remaining notes are on the crystal's structure and ground state.", "In a crystal of molecules, the gap in r²SCAN+rVV10 was typically 35 to 45% narrower than by G₀W₀ in our tests."], "caution": "The crystal's structure or ground state is in some doubt; see the notes after the results.", "structure": {"cell": {"a": 3.673, "b": 14.357, "c": 13.915, "alpha": 89.43, "beta": 83.14, "gamma": 87.71}, "sites": [["C", "2i", 0.0687, 0.2526, 0.0853], ["C", "2i", 0.129, 0.279, 0.1791], ["C", "2i", 0.1582, 0.1586, 0.0615], ["C", "2i", 0.0843, 0.688, 0.9863], ["C", "2i", 0.2667, 0.2166, 0.2436], ["C", "2i", 0.2956, 0.0953, 0.125], ["C", "2i", 0.3364, 0.4007, 0.6459], ["C", "2i", 0.3493, 0.1248, 0.2166], ["C", "2i", 0.3947, 0.3725, 0.7386], ["C", "2i", 0.3566, 0.8133, 0.5012], ["C", "2i", 0.4116, 0.3378, 0.5707], ["C", "2i", 0.4029, 0.7796, 0.3212], ["C", "2i", 0.4543, 0.7542, 0.4167], ["C", "2i", 0.5234, 0.2824, 0.7551], ["H", "2i", 0.2318, 0.4702, 0.6311], ["H", "2i", 0.1618, 0.494, 0.0614], ["H", "2i", 0.3099, 0.2407, 0.3147], ["H", "2i", 0.2318, 0.7807, 0.5676], ["H", "2i", 0.3397, 0.4203, 0.7988], ["H", "2i", 0.2198, 0.7222, 0.0408], ["H", "2i", 0.3601, 1.0085, 0.5732], ["H", "2i", 0.3638, 0.0243, 0.102], ["H", "2i", 0.4592, 0.0771, 0.2676], ["H", "2i", 0.4293, 0.7406, 0.1731], ["O", "2i", 0.2178, 0.5606, 0.0669], ["O", "2i", 0.2818, 0.9438, 0.5857], ["N", "2i", 0.056, 0.5996, 0.991], ["N", "2i", 0.4118, 0.9006, 0.4999], ["Cl", "2i", 0.1053, 0.1194, 0.9462], ["Cl", "2i", -0.0219, 0.6086, 0.7795], ["Cl", "2i", 0.2299, 0.8898, 0.2944], ["Cl", "2i", 0.3221, 0.3744, 0.4561]], "relaxed_in": "r²SCAN+rVV10", "starting_structure": "a measured one from the Crystallography Open Database"}, "values": {"mean_charges_e": {"C": 0.13, "H": 0.2, "O": -0.76, "N": -0.65, "Cl": -0.24}, "charges_of_unlike_sites_e": {"C1": 0.06, "C2": 0.06, "C3": 0.04, "C4": 0.68, "C5": 0.02, "C6": 0.02, "C7": 0.03, "C8": 0.0, "C9": 0.0, "C10": 0.67, "C11": 0.04, "C12": 0.06, "C13": 0.06, "C14": 0.03, "H1": 0.08, "H2": 0.63, "H3": 0.08, "H4": 0.09, "H5": 0.1, "H6": 0.09, "H7": 0.63, "H8": 0.09, "H9": 0.11, "H10": 0.07}, "mean_basin_volumes_Å3": {"C": 9.9, "H": 5.2, "O": 15.9, "N": 13.2, "Cl": 28.5}}, "ground_state": {"method": "r²SCAN+rVV10", "program": "our DFT code", "energy_above_hull_meV_per_atom": 400, "magnetic_order": "none"}, "notes_on_the_results": {"notes": ["The remaining notes are on the crystal's structure and ground state.", "The crystal's relaxation moved far from the starting structure.", "Its volume ends 7% smaller than in the measured structure from which it began. The calculation leaves out thermal and zero-point expansion."]}, "run_times": {"this_property": ["Our DFT code, r²SCAN+rVV10 single point with Bader charges (64 atoms, 64 k-points): 74 s on 16 vCPUs (Intel Xeon)."]}}